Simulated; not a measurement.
{"molecule": "SiH(vinyl)", "what": "The cross section and rate for the ionisation of hydrido(vinyl)silicon by electrons, with its polarisability, in the gas", "formula": "C2H4Si", "ligands": {"vinyl": "vinyl"}, "about": "Each species is calculated as one molecule in vacuum, in its lowest form found. Molecules are chosen to fill series, and some have never been made.", "series": ["The ions of MH(vinyl), in the gas", "The ions of Si(vinyl)X, in the gas", "The ions of SiHX, in the gas", "The ions of SiHₙ(vinyl), in the gas", "The ions of SiH₂₋ₙ(vinyl)ₙ, in the gas"], "method": {"structure": "The lowest form found of the neutral, a singlet, from starts that the learned potential OrbMol-v2 proposed. It was relaxed in ωB97X-D3(BJ), in PySCF.", "cross_section": "The binary-encounter-Bethe (BEB) model of Kim and Rudd (Phys. Rev. A 50, 3954), a formula with no fitted constant, on the binding and kinetic energies of Hartree–Fock orbitals from PySCF 2.15.1. Those are in def2-TZVP. The level with the largest share (96%) of the orbital that ωB97X-D3(BJ)'s ion lacks is moved to ωB97M-V's vertical ionisation energy, as is any that lies above that, and the others keep Hartree–Fock's energies, which are often too deep. The rates depend strongly on those levels, so they're rougher than the peak. It's the total over all the ions that a collision gives, but leaves out excitation followed by autoionisation. Orbitals of like energies are listed together. Atoms beyond Ne have that basis uncontracted, and SBKJC core potentials, after Huo and Kim (Chem. Phys. Lett. 319, 576). Ionisation from those cores is left out.", "on_G₀W₀'s_levels": "The same sum, on ωB97X-D3(BJ)'s orbitals in that basis, with their binding energies from PySCF's G₀W₀ (density-fitted, by analytic continuation), and with no level moved. Each estimates a band of the photoelectron spectrum, without spin–orbit coupling, though beyond about 20 eV a real band often breaks up into satellites. Levels that DFT puts deeper than 40 eV only keep DFT's energies, and are marked so. A level's make-up is Löwdin's, in the free atoms' orbitals.", "dipole_and_polarisability": "ωB97M-V without its VV10 term, in PySCF, with all electrons in x2c-TZVPPall and diffuse functions. The polarisability is the electronic part alone, from the dipole in small static fields."}, "checks_against_measurements": ["On 13 measured peak cross sections of main-group molecules (etchants, CO2 and halides of Si, Ga, Ge and Sn), BEB on Hartree–Fock's levels is off by a mean of 1.54 Å² (20.6%), and it misses the limits that were set beforehand (20% in values, 50% in their differences, and 85% of those with the right sign). Its mean signed error is -9.8%, and its largest is 3.71 Å². Its differences between related molecules are 38% off, and 10 of the 11 that are clearly not zero have the right sign. On those 13, BEB on G₀W₀'s levels is off by 22.7%, and misses the limits too. On 7 more (alcohols, oxides of nitrogen and C2H2), which are too few to judge, the two are off by 12.5% and 20.6%, or 16.1% and 19.5% with a rough value for SiMe4.", "The rates, and the cross sections away from the peak, aren't checked.", "On 240 measured photoelectron bands up to 20 eV, of 50 small closed-shell molecules with no metal (matched in order), G₀W₀ is off by a mean of 0.24 eV (1.6%) and at most 1.0 eV, which passes the limit of 3% that was set beforehand. On 58 measured first bands of closed shells, many with heavy atoms, G₀W₀ is off by a mean of 0.15 eV (1.3%) and at most 0.5 eV, which passes the limit of 3% that was set beforehand. Radicals' aren't checked.", "On 16 measured polarisabilities (of hydrides, halides, three metallocenes and OsO4), ωB97M-V is off by a mean of 0.31 Å³ (3.6%), which passes the limit of 6% that was set beforehand, as do its trends. It had no case like this one, so this counts as unchecked."], "vertical_ionisation_energy_eV": {"ωB97M-V": 8.66, "PBE0-D3(BJ)": 8.5, "r²SCAN-D4": 8.41, "B2GP-PLYP-D3(BJ)": 8.56, "CCSD(T)": 8.75}, "Hartree–Fock_orbitals_[binding_eV,kinetic_eV,electrons]": [[8.7, 13.6, 2, "moved to the ionisation energy"], [10.8, 24.2, 2], [12.1, 25.1, 2], [15.0, 27.6, 2], [16.9, 26.1, 2], [18.3, 20.5, 2], [21.7, 31.7, 2], [28.5, 39.9, 2], [305.9, 435.9, 4]], "BEB_cross_section_Å²": {"10 eV": 0.398, "12 eV": 1.12, "15 eV": 2.46, "20 eV": 4.49, "30 eV": 7.18, "50 eV": 8.96, "70 eV": 9.05, "100 eV": 8.47, "200 eV": 6.37, "500 eV": 3.59, "1000 eV": 2.14}, "its_peak": {"eV": 62, "Å²": 9.1}, "BEB_rate_coefficient_for_Maxwellian_electrons_m³_per_s": {"kT = 2 eV": {"value": 5.5e-16, "with_the_methods'_highest_and_lowest_ionisation_energies": [5.2e-16, 6.3e-16]}, "kT = 3 eV": {"value": 3.5e-15, "with_the_methods'_highest_and_lowest_ionisation_energies": [3.3e-15, 3.8e-15]}, "kT = 5 eV": {"value": 1.8e-14, "with_the_methods'_highest_and_lowest_ionisation_energies": [1.8e-14, 1.9e-14]}, "kT = 10 eV": {"value": 7.7e-14, "with_the_methods'_highest_and_lowest_ionisation_energies": [7.6e-14, 8e-14]}}, "on_G₀W₀'s_levels": {"G₀W₀_levels_[binding_eV,kinetic_eV,electrons,make-up]": [[8.8, 14.5, 2, "55% Si 3p, 26% Si 3s"], [10.9, 26.0, 2, "93% C 2p"], [11.4, 25.6, 2, "36% C 2p, 35% H 1s"], [14.1, 29.2, 2, "50% C 2p, 37% H 1s"], [15.7, 26.0, 2, "50% C 2p, 30% H 1s"], [16.9, 20.2, 2, "54% C 2p, 21% H 1s"], [19.5, 31.8, 2, "32% C 2s, 28% C 2p"], [24.7, 40.4, 2, "65% C 2s"], [279.9, 435.4, 4, "99% C 1s", "DFT's"]], "BEB_cross_section_Å²": {"10 eV": 0.318, "12 eV": 1.04, "15 eV": 2.43, "20 eV": 4.66, "30 eV": 7.58, "50 eV": 9.46, "70 eV": 9.55, "100 eV": 8.93, "200 eV": 6.71, "500 eV": 3.77, "1000 eV": 2.25}, "its_peak": {"eV": 62, "Å²": 9.61}, "BEB_rate_coefficient_for_Maxwellian_electrons_m³_per_s": {"kT = 2 eV": 5.1e-16, "kT = 3 eV": 3.3e-15, "kT = 5 eV": 1.8e-14, "kT = 10 eV": 8e-14}, "agreement": "Its first level, at 8.84 eV, is 2% above ωB97M-V's vertical ionisation energy. Its peak is 6% above that on Hartree–Fock's levels, and its rate at kT = 3 eV is 3% below theirs."}, "in_ωB97M-V": {"dipole_moment_D": 1.46, "mean_polarisability_Å³": 8.98}, "atoms_in_ωB97X-D3(BJ)_Å": "Si 0.000 0.000 0.000; H 0.500 -0.959 -1.075; C 1.627 0.964 1.993; C 1.623 0.169 0.916; H 2.512 1.138 2.601; H 0.721 1.481 2.307; H 2.552 -0.326 0.639", "run_times": ["ωB97X-D3(BJ) relaxations of a neutral species, with its vibrations, and its single points in four functionals and with spin–orbit coupling, and its ions at that structure, its Hartree–Fock orbitals and its dipole in small fields, in PySCF (7 atoms): 347 s on 4 vCPUs (AMD EPYC).", "a repeat of a neutral's Hartree–Fock orbitals, in PySCF (7 atoms): 11 s on 16 vCPUs (AMD EPYC).", "ωB97X-D3(BJ) single points of a neutral and its cation, with the neutral's Hartree–Fock orbitals and G0W0 levels, in PySCF (7 atoms): 12 s on 4 vCPUs (AMD EPYC)."]}